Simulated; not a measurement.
{"formula": "La3Ga5ZrO14", "space_group": "P321", "property": "Seebeck coefficient against doping and temperature", "of": {"carriers": "holes"}, "method": {"name": "Boltzmann equation at a constant relaxation time, on HSE06's bands with spin–orbit coupling, as our own script fitted them to its levels and r²SCAN's", "program": "The DFT code and BoltzTraP2 26.3.1", "known_error": "In our only tests with gaps over 1 eV in r²SCAN, on three oxides and TiCoSb, whose gaps reach 2.2 eV, it fell short of all 14 measured coefficients, typically by a third."}, "notes": ["BoltzTraP2 interpolated the bands from 85 k-points that symmetry leaves distinct, and misses further points near the edges by about 3 meV.", "Each mass is that of one parabolic band with as many holes and the same conductivity or Seebeck coefficient.", "The values without an axis are for grains of all orientations side by side.", "While one sign of carrier conducts, the coefficient depends on how the relaxation time changes with energy, and not on its length. The second set of values has scattering in proportion to the density of states, which in doped crystals missed measurements by more, nearly always falling short, and sometimes had the wrong sign.", "Doping only moves the Fermi level in the static crystal's bands, which is crude at 10²¹ per cm³. Phonon drag and polarons are left out, and whether the crystal can be so doped or so heated isn't calculated.", "The remaining notes are on the crystal's structure and ground state.", "The gap in r²SCAN is typically 20 to 30% too narrow, by our tests."], "caution": "Some of these results are doubtful; see the notes after them.", "values": {"net_doping_per_cm3": [1e+18, 1e+19, 1e+20, 1e+21], "seebeck_coefficient_microvolt_per_K": {"300 K": [724, 526, 332, 151], "600 K": [794, 596, 397, 200], "900 K": [829, 630, 432, 233]}, "seebeck_coefficient_with_scattering_by_density_of_states_microvolt_per_K": {"300 K": [598, 401, 213, 79], "600 K": [726, 527, 331, 146], "900 K": [782, 584, 386, 192]}, "seebeck_coefficient_by_axis_microvolt_per_K": {"a": {"300 K": [710, 512, 319, 150], "600 K": [798, 600, 402, 208], "900 K": [833, 635, 436, 238]}, "c": {"300 K": [742, 544, 348, 151], "600 K": [789, 591, 392, 191], "900 K": [823, 624, 426, 227]}}, "conductivity_over_relaxation_time_1e18_per_ohm_m_s": {"300 K": [0.0073, 0.073, 0.72, 6.3], "600 K": [0.0045, 0.045, 0.45, 4.1], "900 K": [0.0031, 0.031, 0.31, 2.8]}, "conductivity_over_relaxation_time_by_axis_1e18_per_ohm_m_s": {"a": {"300 K": [0.0061, 0.061, 0.59, 4.8], "600 K": [0.0037, 0.037, 0.36, 3.3], "900 K": [0.0026, 0.026, 0.26, 2.4]}, "c": {"300 K": [0.0097, 0.097, 0.97, 9.3], "600 K": [0.0062, 0.062, 0.62, 5.6], "900 K": [0.0041, 0.041, 0.41, 3.8]}}, "fermi_level_below_the_valence_band_top_eV": {"300 K": [-0.14, -0.08, -0.02, 0.05], "600 K": [-0.36, -0.24, -0.12, 0.0], "900 K": [-0.61, -0.43, -0.25, -0.06]}, "conductivity_mass_in_electron_masses": {"300 K": [3.8, 3.9, 3.9, 4.5], "600 K": [6.2, 6.2, 6.3, 7.0], "900 K": [9.1, 9.1, 9.2, 9.9]}, "seebeck_mass_in_electron_masses": {"300 K": [6.0, 6.0, 6.1, 6.1], "600 K": [5.1, 5.1, 5.1, 4.8], "900 K": [4.5, 4.5, 4.4, 4.3]}, "highest_power_factor_over_relaxation_time_1e10_W_per_m_K2_s": {"300 K": 15, "600 K": 16, "900 K": 16}, "doping_at_that_power_factor_per_cm3": {"300 K": 7e+20, "600 K": 1e+21, "900 K": 1e+21}, "seebeck_coefficient_at_that_power_factor_microvolt_per_K": {"300 K": 175, "600 K": 200, "900 K": 233}, "gap_of_these_bands_eV": 5.57}, "structure": {"cell": {"a": 8.301, "c": 5.168}, "sites": [["La", "3e", 0.4267, 0, 0], ["Ga", "2d", "1/3", "2/3", 0.469], ["Ga", "3f", 0.7529, 0, 0.5], ["Zr", "1a", 0, 0, 0], ["O", "2d", "1/3", "2/3", 0.818], ["O", "6g", 0.083, 0.2295, 0.7551], ["O", "6g", 0.1467, 0.6875, 0.3032]], "relaxed_in": "r²SCAN", "starting_structure": "a calculated one from the Materials Project"}, "ground_state": {"method": "r²SCAN", "program": "dft", "energy_above_hull_meV_per_atom": 4, "magnetic_order": "none"}, "notes_on_the_results": {"notes": ["The bands are r²SCAN's, corrected by a fit to HSE06's own levels at 36 k-points. Near the edges the fit misses a point that is left out of it by about 3 meV, on average.", "The bands have a gap of 5.57 eV, against a gap of 4.51 eV in r²SCAN with spin–orbit coupling. HSE06 places f bands only roughly, so these results would be unreliable if the narrow f bands of La lay near a band edge, which this calculation doesn't tell.", "Within 0.3 eV of their top, the valence bands have maxima at A (one valley), at A (one valley, in one spin–orbit branch, 0.04 eV lower), at a point near k = (0.13, 0.12, 0) (one valley, in one spin–orbit branch, 0.06 eV lower), at Γ (one valley, in one spin–orbit branch, 0.06 eV lower) and further off at other points. Here k is in the reciprocal axes of the conventional cell. Valleys with a barrier of under 15 meV between them count as one. Where the coupling parts the spins, a valley that is named for a point may lie beside it.", "The highest power factor is sought among the dopings of 10¹⁷ to 10²¹ per cm³ that give the coefficient the carriers' own sign, and leave the Fermi level within 0.5 eV of the gap. At 600 and 900 K it is still rising at one of those limits."]}, "run_times": {"this_property": ["r²SCAN+SOC single point with band energies, 5 runs (23 atoms, 36 k-points): from 29 s (bands at 6 k-points) to 63 s (bands at 38 k-points) on 16 vCPUs (Intel Xeon), summing to 3.9 min.", "Gaussian-process model of a hybrid's correction to the bands, 3 runs: 1 to 2 s each on 4 vCPUs (Intel Xeon), summing to 5 s.", "HSE06+SOC single point with band energies, 4 runs (23 atoms, 16 k-points, light settings): from 3.4 min (bands at 6 k-points) to 9.1 min (bands at 9 k-points) on 32 vCPUs (Intel Xeon), summing to 23 min.", "BoltzTraP2, band interpolation and Boltzmann transport (23 atoms, 42 bands, 85 irreducible k-points): 8 s on 4 vCPUs (Intel Xeon).", "BoltzTraP2, band interpolation and search for valleys (23 atoms, 42 bands, 85 irreducible k-points): 2 s on 4 vCPUs (Intel Xeon).", "Together these used 13 vCPU-hours."]}}